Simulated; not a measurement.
{"molecule": "SiF3(SMe)", "what": "The cross section and rate for the ionisation of trifluoro(methanethiolato)silane by electrons, with its polarisability, in the gas", "formula": "CH3F3SSi", "ligands": {"SMe": "methanethiolato"}, "about": "Each species is calculated as one molecule in vacuum, in its lowest form found. Molecules are chosen to fill series, and some have never been made.", "series": ["The ions of Si(SMe)X3, in the gas", "The ions of SiF3X, in the gas"], "method": {"structure": "The lowest form found of the neutral, a singlet, from starts that the learned potential OrbMol-v2 proposed. It was relaxed in ωB97X-D3(BJ), in PySCF.", "cross_section": "The binary-encounter-Bethe (BEB) model of Kim and Rudd (Phys. Rev. A 50, 3954), a formula with no fitted constant, on the binding and kinetic energies of Hartree–Fock orbitals from PySCF 2.15.1. Those are in def2-TZVP. The level with the largest share (96%) of the orbital that ωB97X-D3(BJ)'s ion lacks is moved to ωB97M-V's vertical ionisation energy, as is any that lies above that, and the others keep Hartree–Fock's energies, which are often too deep. The rates depend strongly on those levels, so they're rougher than the peak. It's the total over all the ions that a collision gives, but leaves out excitation followed by autoionisation. Orbitals of like energies are listed together. Atoms beyond Ne have that basis uncontracted, and SBKJC core potentials, after Huo and Kim (Chem. Phys. Lett. 319, 576). Ionisation from those cores is left out.", "on_G₀W₀'s_levels": "The same sum, on ωB97X-D3(BJ)'s orbitals in that basis, with their binding energies from PySCF's G₀W₀ (density-fitted, by analytic continuation), and with no level moved. Each estimates a band of the photoelectron spectrum, without spin–orbit coupling, though beyond about 20 eV a real band often breaks up into satellites. Levels that DFT puts deeper than 40 eV only keep DFT's energies, and are marked so. A level's make-up is Löwdin's, in the free atoms' orbitals.", "dipole_and_polarisability": "ωB97M-V without its VV10 term, in PySCF, with all electrons in x2c-TZVPPall and diffuse functions. The polarisability is the electronic part alone, from the dipole in small static fields."}, "checks_against_measurements": ["On 13 measured peak cross sections of main-group molecules (etchants, CO2 and halides of Si, Ga, Ge and Sn), BEB on Hartree–Fock's levels is off by a mean of 1.54 Å² (20.6%), and it misses the limits that were set beforehand (20% in values, 50% in their differences, and 85% of those with the right sign). Its mean signed error is -9.8%, and its largest is 3.71 Å². Its differences between related molecules are 38% off, and 10 of the 11 that are clearly not zero have the right sign. On those 13, BEB on G₀W₀'s levels is off by 22.7%, and misses the limits too. On 7 more (alcohols, oxides of nitrogen and C2H2), which are too few to judge, the two are off by 12.5% and 20.6%, or 16.1% and 19.5% with a rough value for SiMe4.", "The rates, and the cross sections away from the peak, aren't checked.", "On 240 measured photoelectron bands up to 20 eV, of 50 small closed-shell molecules with no metal (matched in order), G₀W₀ is off by a mean of 0.24 eV (1.6%) and at most 1.0 eV, which passes the limit of 3% that was set beforehand. On 58 measured first bands of closed shells, many with heavy atoms, G₀W₀ is off by a mean of 0.15 eV (1.3%) and at most 0.5 eV, which passes the limit of 3% that was set beforehand. Radicals' aren't checked.", "On 16 measured polarisabilities (of hydrides, halides, three metallocenes and OsO4), ωB97M-V is off by a mean of 0.31 Å³ (3.6%), which passes the limit of 6% that was set beforehand, as do its trends. It had no case like this one, so this counts as unchecked."], "vertical_ionisation_energy_eV": {"ωB97M-V": 10.23, "PBE0-D3(BJ)": 10.14, "r²SCAN-D4": 10.06, "B2GP-PLYP-D3(BJ)": 10.21, "CCSD(T)": 10.32}, "Hartree–Fock_orbitals_[binding_eV,kinetic_eV,electrons]": [[10.7, 21.4, 2, "moved to the ionisation energy"], [12.8, 25.2, 2], [14.5, 29.7, 2], [16.8, 29.3, 4], [17.8, 88.3, 2], [18.3, 83.8, 4], [19.0, 81.0, 4], [19.6, 69.8, 2], [20.4, 77.1, 4], [22.2, 65.7, 2], [24.5, 28.3, 2], [29.0, 22.3, 2], [44.1, 102.5, 6], [307.1, 436.0, 2], [716.1, 1013.4, 6]], "BEB_cross_section_Å²": {"12 eV": 0.28, "15 eV": 0.933, "20 eV": 2.49, "30 eV": 5.88, "50 eV": 9.2, "70 eV": 10.3, "100 eV": 10.5, "200 eV": 8.86, "500 eV": 5.51, "1000 eV": 3.43}, "its_peak": {"eV": 90, "Å²": 10.5}, "BEB_rate_coefficient_for_Maxwellian_electrons_m³_per_s": {"kT = 2 eV": {"value": 1.5e-16, "with_the_methods'_highest_and_lowest_ionisation_energies": [1.5e-16, 1.7e-16]}, "kT = 3 eV": {"value": 1.3e-15, "with_the_methods'_highest_and_lowest_ionisation_energies": [1.3e-15, 1.4e-15]}, "kT = 5 eV": {"value": 9.7e-15, "with_the_methods'_highest_and_lowest_ionisation_energies": [9.6e-15, 1e-14]}, "kT = 10 eV": {"value": 5.8e-14, "with_the_methods'_highest_and_lowest_ionisation_energies": [5.8e-14, 5.9e-14]}}, "on_G₀W₀'s_levels": {"G₀W₀_levels_[binding_eV,kinetic_eV,electrons,make-up]": [[10.4, 22.9, 2, "86% S 3p"], [12.3, 28.8, 2, "63% S 3p"], [13.8, 34.7, 2, "39% S 3p, 32% C 2p"], [15.6, 90.1, 2, "99% F 2p"], [15.8, 64.6, 4, "62% F 2p, 21% C 2p"], [16.2, 55.7, 4, "50% F 2p, 28% C 2p"], [16.9, 78.8, 4, "94% F 2p"], [17.5, 58.3, 2, "64% F 2p"], [18.4, 77.3, 4, "88% F 2p"], [20.0, 65.8, 2, "70% F 2p"], [21.8, 28.1, 2, "25% S 3s, 23% C 2s"], [25.0, 21.9, 2, "37% S 3s, 29% C 2s"], [37.8, 105.7, 4, "88% F 2s"], [38.6, 96.8, 2, "82% F 2s"], [281.0, 435.5, 2, "99% C 1s", "DFT's"], [674.3, 1012.8, 6, "100% F 1s", "DFT's"]], "BEB_cross_section_Å²": {"12 eV": 0.24, "15 eV": 0.959, "20 eV": 2.97, "30 eV": 6.8, "50 eV": 10.4, "70 eV": 11.6, "100 eV": 11.7, "200 eV": 9.9, "500 eV": 6.13, "1000 eV": 3.8}, "its_peak": {"eV": 88, "Å²": 11.8}, "BEB_rate_coefficient_for_Maxwellian_electrons_m³_per_s": {"kT = 2 eV": 1.6e-16, "kT = 3 eV": 1.5e-15, "kT = 5 eV": 1.1e-14, "kT = 10 eV": 6.6e-14}, "agreement": "Its first level, at 10.37 eV, is 1% above ωB97M-V's vertical ionisation energy. Its peak is 12% above that on Hartree–Fock's levels, and its rate at kT = 3 eV is 8% above theirs."}, "in_ωB97M-V": {"dipole_moment_D": 2.47, "mean_polarisability_Å³": 8.23}, "atoms_in_ωB97X-D3(BJ)_Å": "Si 0.000 0.000 0.000; F -0.321 -1.137 -1.045; F -0.052 -0.626 1.453; F 1.500 0.464 -0.203; C -0.657 2.668 1.026; S -1.348 1.558 -0.248; H 0.367 2.946 0.781; H -1.281 3.560 1.024; H -0.701 2.203 2.010", "run_times": ["ωB97X-D3(BJ) relaxations of a neutral species, with its vibrations, and its single points in four functionals and with spin–orbit coupling, and its ions at that structure, its Hartree–Fock orbitals and its dipole in small fields, in PySCF (9 atoms): 413 s on 4 vCPUs (AMD EPYC).", "ωB97X-D3(BJ) single points of a neutral and its cation, with the neutral's Hartree–Fock orbitals and G0W0 levels, in PySCF (9 atoms): 39 s on 4 vCPUs (AMD EPYC)."]}